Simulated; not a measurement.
{"stack_from_the_bottom_up": "TiAl(101) | about 7.5 O atoms per nm² | TiAl(101)", "subject": "The electrical resistance and the adhesion of a join that holds foreign atoms, such as an etch, a precursor or the air leaves, as at the floor of a via in a chip's wiring.", "series": ["Conductors on both sides of about 7.5 O atoms per nm² (what changes is the conductor)", "O between two crystals of TiAl(101) (what changes is its amount)", "About 7.5 foreign atoms per nm² between two crystals of TiAl(101) (what changes is their element)"], "method": {"structure": "Plane-wave PAW r²SCAN in our DFT code, at 0 K, with a smooth cutoff centred on 540 eV and no spin–orbit coupling. The slab has 105 atoms and 69 Å², with vacuum beyond it and a dipole correction. Its crystals share one plane lattice, at which each bulk was relaxed along the normal. Each lead's outer planes keep that bulk's spacing, and the upper ones move as one block. The rest was relaxed with 12 k-points in the plane and 0.2 eV of Gaussian smearing, with spin. The candidate forms were ranked without spin, and only the lowest few were tried with it.", "search": "The learned potentials PET-MAD-XS and PET-MAD proposed forms, in 1,080 relaxations and short anneals. Those varied each crystal's translation and twin, the foreign atoms' places, those of a compound's unlike atoms, and the number of each lead's atoms at its face (by whole formula units), which come from or go to its bulk. 3 of 4 independent searches ended within 0.01 J/m² of PET-MAD's lowest. r²SCAN relaxed 12 forms, and the lowest that kept both leads' crystals whole is given, whose start PET-MAD had put 0.04 J/m² over its own. The faces, their orientation and the repeat were chosen, and the foreign atoms were kept at the join and from forming a gas's molecules, so their loss wasn't tried.", "resistance": "Landauer transmission at zero bias between two semi-infinite perfect crystals, from plane-wave PAW DFT in our DFT code, in r²SCAN, PBEsol and LAK (the meta-GGA of Lebeda, Aschebrock and Kümmel), all on one structure. The junction's potential comes from a slab of 185 atoms, with about 15 Å or more of each crystal, k-points that span 38 Å or more, a Gaussian smearing of 0.1 eV and no search for lower electronic states. Each crystal's potential comes from a bulk run of its own. The plane waves fade out smoothly around 540 eV in r²SCAN, 510 eV in PBEsol and 570 eV in LAK. The conductance per area, G, is averaged over the electrons' energies at 300 K, with the atoms at rest, and is summed over 72 inequivalent k-points in r²SCAN, on a fixed mesh of 14×10. With G₁ and G₂ the perfect crystals' ballistic conductances, the specific resistance is 1/G − (1/G₁ + 1/G₂)/2, a formula that takes the arriving electrons' directions to be randomised. 1 fΩ m² is 10⁻¹⁵ Ω m².", "adhesion": "The work of separation is the least that was found for a cut at the join, with the foreign atoms free to take any place on either face, so a fast crack may need more. The leads' atoms only relax after each such move, though that can rebuild a face. None comes from or goes to the bulk on parting, so the faces keep any vacancies of the join. The potentials relaxed 986 partings, and r²SCAN their best 6. Those came from two independent searches, whose works differed by 0.01 J/m² (0.6%). They tried other places for the foreign atoms only in cuts that ran among them or within about a plane of the nearest, though then from any depth, and only relaxed the other cuts. Each half keeps the stack's plane lattice, and was shaken and relaxed by r²SCAN, with no other search for reconstructions. The energies are single points with 24 k-points and 0.15 eV of smearing, extrapolated to none, each with a search for lower electronic states, which tries other magnetic orders in r²SCAN only. PBEsol and RPBE use r²SCAN's structures, scaled evenly to their own mean volume of the two leads."}, "checks_and_errors": {"resistance": "This method missed its lab check. On sharp joins of 27 pairs of elemental metals, the main method differed from the resistances measured in cold, mostly sputtered multilayers by a factor of 1.8 on average, with 16 too high, and several off by over threefold. A magnet counted by a quarter of the sum of its two spins' resistances. Without the 4 pairs that mix most in those samples the mean factor was 1.6. Where two pairs' measurements differ by over 75%, it ordered them rightly 83% of the time. Through a layer of h-BN it was many orders of magnitude under the one measurement, whose transferred sheet may not have been in clean contact. We found no usable measurement for a conducting liner, a residue or a compound's join. As a second code, SIESTA with TBtrans repeated 88 of our smaller junctions in PBEsol, on the same structures and by the same formula. Of those, 53 had a liner or residue, and 81 were drawn at random. It gave no result on 2 more. It hadn't finished 2 more. Our DFT code's whole resistance differed from SIESTA's by a median 1.9%, and by at most 17%.", "adhesion": "Works of adhesion missed our lab check, on 12 similar pairs, nearly all with Cu. Clean cells at 0 K differed from the measurements, most of which were made hot, by 99% of their size on average (10 too high).", "our_tests_of_these_stacks": "In 12 stacks, longer leads with refined k-points moved the resistance by under 4%, but by 9% through graphene. In eight, denser k-points moved the work by under 1%. The structure is far less sure. Nearly tied forms have differed twofold in resistance. In ten such joins a repeat of 1.6 to 2 times the area, with nearly the same amount, changed the resistance by a median 11% and by up to 33%. It changed the work by a median 11% and by up to 43%, except that the weakest join's doubled. Those changes include any misses of the searches. In 12 drawn at random, a search of twice the effort from another seed ended over 0.01 J/m² lower twice and higher twice, by up to 0.09 J/m² (about 4% of a typical work). ", "limits": "A join with foreign atoms is in the lowest form that was found with the conductors' faces free to rearrange, and not as a process would leave it. Leads of one conductor are aligned or twinned, so their clean join has no ordinary grain boundary and little or no resistance, whereas two conductors' has its own. The repeat is too small for wide islands. Semilocal functionals can make an oxide or a halide conduct too well."}, "layers_in_r²SCAN": {"lower TiAl": {"crystal": "L10", "surface_cells": 5, "principal_strains_in_the_plane_percent": [0.0, 0.0], "strain_along_the_normal_percent": 0.0}, "O": {"atoms": {"O": 5}, "atoms_per_nm2": 7.2, "range_of_their_heights_A": 5.03}, "upper TiAl": {"crystal": "L10", "surface_cells": 5, "principal_strains_in_the_plane_percent": [0.0, 0.0], "strain_along_the_normal_percent": 0.0, "least_angle_between_its_closest_rows_and_those_of_the_crystal_below_deg": 0, "orientation": "the lower lead's"}, "the_conductor's_atoms_at_the_join_beyond_two_perfect_faces": 0}, "resistance": {"by_method": {"r²SCAN": {"specific_resistance_fOhm_m2": 2.06, "conductance_per_fOhm_m2": 0.3078, "perfect_crystal's_ballistic_conductance_per_fOhm_m2": 0.838, "percent_of_channels_reflected": 63.3, "change_in_the_resistance_on_every_other_k_point_percent": 2.2}, "PBEsol": {"specific_resistance_fOhm_m2": 1.96, "conductance_per_fOhm_m2": 0.3216, "perfect_crystal's_ballistic_conductance_per_fOhm_m2": 0.87, "percent_of_channels_reflected": 63.0, "change_in_the_resistance_on_every_other_k_point_percent": 1.6}, "LAK": {"specific_resistance_fOhm_m2": 2.09, "conductance_per_fOhm_m2": 0.3037, "perfect_crystal's_ballistic_conductance_per_fOhm_m2": 0.83, "percent_of_channels_reflected": 63.4, "change_in_the_resistance_on_every_other_k_point_percent": 2.0}}, "range_across_methods_as_percent_of_their_mean": 6.3, "what_it_adds_to_a_via_of_10_by_10_nm_in_r²SCAN_ohm": 20.6, "spin": "These resistances are without spin. "}, "adhesion": {"the weakest cut": {"work_of_separation_J_m2": {"r²SCAN": 1.99, "PBEsol": 2.42, "RPBE": 1.46}, "O_atoms_on_each_half": {"lower": 4, "upper": 1}, "outer_layers_of_each_relaxed_half_ending_at_its_face": {"lower": "5 Al + 5 Ti / 5 Al + 5 Ti / 4 O", "upper": "5 Al + 5 Ti / 5 Al + 5 Ti / 1 O"}, "work_functions_of_the_parted_faces_in_r²SCAN_eV": {"lower half": 4.61, "upper half": 4.3}}}, "other_low_forms": [{"r²SCAN_energy_over_the_given_form_J_m2": 0.044, "r²SCAN_specific_resistance_fOhm_m2": 1.77}, {"upper_lead's_orientation": "turned by 180° about the normal from the given form's", "r²SCAN_energy_over_the_given_form_J_m2": 0.064, "r²SCAN_specific_resistance_fOhm_m2": 1.72}], "with_copper_for_comparison": {"Cu(111) | about 7.5 O atoms per nm² | Cu(111)": {"specific_resistance_fOhm_m2": {"r²SCAN": 1.27, "PBEsol": 1.19, "LAK": 1.32}, "work_of_separation_J_m2": {"r²SCAN": 1.55, "PBEsol": 1.49, "RPBE": 0.67}}}, "bonds_and_charges_in_r²SCAN": {"O": {"its_atoms": {"O": {"atoms": 5, "mean_bader_charge_e": -1.61, "mean_hirshfeld_moment_muB": 0.0}}, "their_neighbours": {"O-O": {"shortest_A": 2.53}, "O-Al": {"shortest_A": 1.84, "within_2.24_A": {"for_each_atom": 1.0, "mean_A": 1.93}}, "O-Ti": {"shortest_A": 2.02, "within_2.53_A": {"for_each_atom": 4.4, "mean_A": 2.08}}}, "the_leads'_atoms_within_its_range_of_heights": {"Al": {"atoms": 10, "mean_bader_charge_e": -0.45, "mean_hirshfeld_moment_muB": 0.0}, "Ti": {"atoms": 10, "mean_bader_charge_e": 0.99, "mean_hirshfeld_moment_muB": 0.01}}, "the_leads'_atoms_that_it_touches_beyond_that_range": {"Al": {"atoms": 2, "mean_bader_charge_e": 0.01, "mean_hirshfeld_moment_muB": 0.0}, "Ti": {"atoms": 4, "mean_bader_charge_e": 0.89, "mean_hirshfeld_moment_muB": -0.15}}}, "the leads' deeper relaxed planes": {"lower TiAl": {"Al": {"atoms": 9, "mean_bader_charge_e": -0.73, "mean_hirshfeld_moment_muB": -0.01}, "Ti": {"atoms": 8, "mean_bader_charge_e": 0.75, "mean_hirshfeld_moment_muB": -0.21}}, "upper TiAl": {"Ti": {"atoms": 8, "mean_bader_charge_e": 0.75, "mean_hirshfeld_moment_muB": -0.24}, "Al": {"atoms": 9, "mean_bader_charge_e": -0.72, "mean_hirshfeld_moment_muB": -0.01}}}, "net_bader_charge_e_per_nm2": {"O": -11.6}}, "notes": ["From the bottom up, the repeat's layers of atoms around the O are 5 Al + 5 Ti / 5 Al + 5 Ti / 1 O / 5 Al + 5 Ti / 3 O / 5 Al + 5 Ti / 1 O / 5 Al + 5 Ti / 5 Al + 5 Ti, with 2.3, 1.0, 1.3, 1.1, 1.3, 1.2, 1.1 and 2.3 Å between their mean heights. The plane there that the fewest bonds between the leads' atoms cross has 78% as many as in the lower crystal, counting a bond as fading from 2.9 to 3.23 Å.", "r²SCAN found moments of up to 1.4 μB in the stack, 1.4 μB in the lower half and 1.4 μB in the upper half, counting the slab's far faces.", "RPBE found moments of up to 0.9 μB in the stack, 1.0 μB in the lower half and 0.9 μB in the upper half, counting the slab's far faces.", "PBEsol found moments of up to 0.4 μB in the upper half, counting the slab's far faces."], "structure": {"about": "The relaxed slab. Its first 20 atoms and its next 20 are perfect crystal, which the lower and the upper lead continue.", "cell_A": [[7.4861, 0.0, 0.0], [-3.0761, 9.2798, 0.0], [0.0, 0.0, 35.0]], "atoms_A": [["Al", 1.538, 3.881, 8.812], ["Al", 4.799, 7.593, 8.812], ["Al", 3.65, 2.025, 8.812], ["Al", -0.574, 5.737, 8.812], ["Al", 5.763, 0.169, 8.812], ["Ti", 4.225, 4.809, 8.812], ["Ti", 0.0, 8.521, 8.812], ["Ti", 6.337, 2.953, 8.812], ["Ti", 2.112, 6.665, 8.812], ["Ti", 0.964, 1.097, 8.812], ["Al", 2.594, 5.083, 6.5], ["Al", -1.631, 8.795, 6.5], ["Al", 4.707, 3.227, 6.5], ["Al", 0.482, 6.939, 6.5], ["Al", 6.819, 1.371, 6.5], ["Ti", 5.281, 6.011, 6.5], ["Ti", 4.132, 0.443, 6.5], ["Ti", -0.093, 4.155, 6.5], ["Ti", 3.169, 7.867, 6.5], ["Ti", 2.02, 2.299, 6.5], ["Ti", 3.295, 8.025, 25.166], ["Ti", 2.147, 2.457, 25.166], ["Ti", 5.408, 6.169, 25.166], ["Ti", 4.259, 0.601, 25.166], ["Ti", 0.034, 4.313, 25.166], ["Al", 0.609, 7.097, 25.166], ["Al", 6.946, 1.529, 25.166], ["Al", 2.721, 5.241, 25.166], ["Al", -1.504, 8.953, 25.166], ["Al", 4.833, 3.385, 25.166], ["Ti", 2.239, 6.823, 27.479], ["Ti", 1.09, 1.255, 27.479], ["Ti", 4.352, 4.967, 27.479], ["Ti", 0.127, 8.679, 27.479], ["Ti", -1.022, 3.111, 27.479], ["Al", -0.448, 5.895, 27.479], ["Al", 5.89, 0.327, 27.479], ["Al", 1.665, 4.039, 27.479], ["Al", -2.56, 7.751, 27.479], ["Al", 3.777, 2.183, 27.479], ["Al", 5.936, 0.269, 15.66], ["Al", 1.591, 3.992, 15.695], ["Al", -2.479, 7.759, 15.935], ["Al", 3.748, 2.197, 15.686], ["Al", -0.515, 5.871, 15.804], ["Ti", 1.052, 1.209, 15.766], ["Ti", 4.303, 4.903, 16.0], ["Ti", 0.142, 8.655, 15.742], ["Ti", 6.364, 3.004, 15.748], ["Ti", 2.179, 6.718, 15.779], ["Al", 6.912, 1.488, 13.434], ["Al", 2.587, 5.053, 13.317], ["Al", -1.557, 8.877, 13.479], ["Al", 4.804, 3.296, 13.416], ["Al", 0.543, 7.04, 13.453], ["Ti", 2.099, 2.377, 13.466], ["Ti", 5.385, 6.112, 13.475], ["Ti", 4.237, 0.554, 13.457], ["Ti", 0.004, 4.295, 13.478], ["Ti", 3.269, 7.966, 13.432], ["Al", 0.474, 2.678, 11.129], ["Al", 3.732, 6.372, 11.088], ["Al", 2.587, 0.81, 11.131], ["Al", 5.846, 4.52, 11.132], ["Al", 1.618, 8.233, 11.128], ["Ti", 3.181, 3.594, 11.137], ["Ti", -1.08, 7.307, 11.139], ["Ti", 5.272, 1.723, 11.101], ["Ti", 1.05, 5.479, 11.13], ["Ti", 4.317, 9.169, 11.132], ["Ti", 2.12, 2.518, 18.234], ["Ti", -1.469, 8.986, 18.197], ["Ti", 4.301, 0.49, 18.234], ["Ti", -0.16, 4.312, 18.232], ["Ti", 3.349, 7.88, 18.224], ["Al", 6.902, 1.382, 18.315], ["Al", 2.579, 5.245, 18.173], ["Al", 5.402, 6.21, 18.237], ["Al", 4.844, 3.272, 18.169], ["Al", 0.456, 7.016, 18.288], ["Ti", 0.983, 1.164, 20.595], ["Ti", 4.244, 4.88, 20.42], ["Ti", 0.074, 8.569, 20.63], ["Ti", 6.366, 2.988, 20.517], ["Ti", 2.124, 6.74, 20.527], ["Al", 5.859, 0.195, 20.542], ["Al", 1.547, 4.002, 20.509], ["Al", 4.879, 7.683, 20.518], ["Al", 3.768, 2.186, 20.577], ["Al", -0.548, 5.794, 20.569], ["Ti", 4.359, 9.238, 22.883], ["Ti", 3.201, 3.667, 22.806], ["Ti", -1.017, 7.376, 22.849], ["Ti", 5.297, 1.785, 22.832], ["Ti", 1.105, 5.53, 22.866], ["Al", 1.684, 8.297, 22.874], ["Al", 0.513, 2.755, 22.857], ["Al", 3.793, 6.442, 22.824], ["Al", 2.631, 0.897, 22.904], ["Al", 5.883, 4.591, 22.838], ["O", 1.875, 8.421, 16.878], ["O", 0.593, 2.906, 16.924], ["O", 2.743, 0.99, 16.942], ["O", 2.731, 0.968, 19.476], ["O", 3.577, 6.113, 14.443]]}, "run_times": ["r²SCAN relaxation of a bulk crystal, in our DFT code (2 atoms): 12 s on 16 vCPUs (AMD EPYC).", "r²SCAN relaxation of the bulk crystals on their common plane lattice, in our DFT code (2 atoms): 27 s on 16 vCPUs (Intel Xeon).", "search for the stack's forms with the learned potentials PET-MAD-XS and PET-MAD, 4 runs (105 atoms): 891 to 2,931 s each on 16 vCPUs (AMD EPYC, Intel Xeon).", "r²SCAN relaxation of the stack, in our DFT code, 12 runs (105 atoms): 204 to 722 s each on 16 vCPUs (AMD EPYC, Intel Xeon).", "r²SCAN single point, in our DFT code, 6 runs (51 to 105 atoms): 2,706 to 9,727 s each on 16 vCPUs (AMD EPYC, Intel Xeon, Intel Xeon 6975P-C).", "r²SCAN relaxation of the stack, in our DFT code, 3 runs (105 atoms): 37 to 42 s each on one H100.", "r²SCAN single point, in our DFT code, 4 runs (105 atoms): 150 to 354 s each on one H100.", "r²SCAN single point, in our DFT code, in which at least one calculation stopped for want of memory: 17,419 s on 16 vCPUs (Intel Xeon).", "search for the weakest cut with the learned potentials PET-MAD-XS and PET-MAD, 2 runs (105 atoms): 187 to 267 s each on 16 vCPUs (AMD EPYC).", "r²SCAN relaxation of one of the parted halves, in our DFT code, 14 runs (51 to 54 atoms): 63 to 494 s each on 16 vCPUs (AMD EPYC, Intel Xeon, Intel Xeon 6975P-C).", "PBEsol relaxation of a bulk crystal, in our DFT code (2 atoms): 32 s on 16 vCPUs (Intel Xeon).", "PBEsol single point, in our DFT code, 2 runs (51 to 54 atoms): 328 to 970 s each on 16 vCPUs (AMD EPYC, Intel Xeon).", "RPBE relaxation of a bulk crystal, in our DFT code (2 atoms): 23 s on 16 vCPUs (Intel Xeon).", "RPBE single point, in our DFT code, 2 runs (51 to 54 atoms): 212 to 284 s each on 16 vCPUs (AMD EPYC).", "PBEsol single point, in our DFT code (105 atoms): 24 s on one H100.", "RPBE single point, in our DFT code (105 atoms): 26 s on one H100.", "r²SCAN transmission in our DFT code, 4 runs (185 atoms): 75 to 1,189 s each on one H100.", "PBEsol transmission in our DFT code (185 atoms): 82 s on one H100.", "LAK transmission in our DFT code (185 atoms): 80 s on one H100."]}